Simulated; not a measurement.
{"formula": "Sc2RuPt", "space_group": "P4/mmm", "property": "electric field gradients and quadrupole couplings", "method": {"name": "r²SCAN", "program": "dft", "known_error": "These runs use's own PAW data, which differ from the ground state's."}, "notes": ["The gradients are for atoms at rest. Vzz is the tensor's principal value of largest size. A coupling is the size of eQVzz/h, for the isotope's tabulated quadrupole moment Q (Stone, IAEA, INDC(NDS)-0833, 2021).", "Spin–orbit coupling is left out, which can move the gradients at and beside Pt. In our tests it moved some heavy elements' by next to nothing, and Bi's in Bi₂Se₃ by over half.", "We haven't compared a gradient at Pt with measurement, so the known error doesn't cover it."], "caution": "Some of these results are doubtful; see the notes after them.", "structure": {"cell": {"a": 3.262, "c": 6.342}, "sites": [["Sc", "2g", 0, 0, 0.2413], ["Ru", "1c", 0.5, 0.5, 0], ["Pt", "1d", 0.5, 0.5, 0.5]], "relaxed_in": "r²SCAN", "starting_structure": "a calculated one from the Alexandria database"}, "values": {"sites": {"Sc": {"Vzz_1e21_V_per_m2": 1.24, "asymmetry": 0.0, "isotope": "45Sc", "quadrupole_coupling_size_MHz": 6.6, "highest_NQR_line_MHz": 1.41}, "Ru": {"Vzz_1e21_V_per_m2": 2.56, "asymmetry": 0.0, "isotope": "101Ru", "quadrupole_coupling_size_MHz": 28.5, "highest_NQR_line_MHz": 8.54}, "Pt": {"Vzz_1e21_V_per_m2": -21.8, "asymmetry": 0.0, "Vzz_axis": "along c"}}}, "ground_state": {"method": "r²SCAN", "program": "dft", "energy_above_hull_meV_per_atom": 0, "magnetic_order": "none"}, "notes_on_the_results": {"notes": ["By Löwdin's projections in the DFT code, Pt's d orbitals hold 9.05 electrons, and dxy + dx²−y² − (dxz + dyz)/2 − dz² is +0.06, with z along the axis of Vzz. These counts move charge from anions to cations, so they compare only between sites with like neighbours, and to about 0.03 electron. A positive imbalance makes Vzz more positive, but uneven p orbitals, which aren't counted, often outweigh it.", "The gradient at Pt is what is left of large parts that cancel.", "At Sc and Ru, a coarser mesh of k-points may change the gradient by up to a quarter, or by 0.04 × 10²¹ V/m² where it is small."]}, "run_times": {"this_property": ["r²SCAN single point with electric field gradients (4 atoms, 14,976 k-points): 76 s on 4 vCPUs (Intel Xeon).", "r²SCAN single point with electric field gradients on a coarser k-mesh as a check (4 atoms, 5,776 k-points): 81 s on 4 vCPUs (Intel Xeon).", "r²SCAN single point (4 atoms, 3,150 k-points): 16 s on 4 vCPUs (AMD EPYC).", "Together these used 12 vCPU-minutes."]}}